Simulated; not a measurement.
{"formula": "CaCr(CO3)2", "space_group": "P-1", "property": "infrared spectrum", "method": {"name": "r²SCAN+U (U = 1 eV on Cr), from the harmonic vibrations at Γ and the Born charges, with those charges from Berry phases, and with the electronic permittivity in HSE06", "program": "dft", "known_error": "In our tests of r²SCAN on 200 measured infrared and Raman lines of 41 crystals, half of the frequencies were within 1.6% and nine in ten within 7%, soft ones worst, but no intensity was compared with a measurement; none of those tests was on a magnet."}, "notes": ["In our tests HSE06's electronic permittivity was 5% below the measured one in MnO, and 7 to 25% below PBEsol+U's in four oxides.", "By symmetry, the optical modes are 12Ag, seen in Raman spectra alone; and 15Au, seen in infrared spectra alone.", "Only a few kinds of bond are examined in naming a mode's motion, so it may also stretch others.", "The lines are at their harmonic, transverse frequencies. Stability away from Γ wasn't calculated. Intensities are areas, averaged over directions and for a mole of the formula as it's written. A relative one has the largest as 100, and is null where symmetry forbids the line. Only the main shares of the kinetic energy are given.", "The remaining notes are on the crystal's structure and ground state.", "In our tests on oxides, the gap in r²SCAN with a U missed measured ones by 0.5 eV on average, and was about as often too wide as too narrow.", "r²SCAN+U can choose the wrong magnetic order, or give one to a crystal that really has none."], "caution": "Some of these results are doubtful; see the notes after them.", "values": {"infrared_active_lines": 15, "strongest_line_cm-1": 1464, "its_intensity_km_per_mol": 3148, "total_intensity_km_per_mol": 7984, "highest_polar_longitudinal_frequency_cm-1": 1618, "lines": [{"frequency_cm-1": 49, "symmetry": "Au", "relative_intensity": 3, "raman_active": false, "kinetic_energy": "O 69%, Ca 20%", "motion": "turns CO₃ groups"}, {"frequency_cm-1": 142, "symmetry": "Ag", "relative_intensity": null, "raman_active": true, "kinetic_energy": "O 84%, C 16%", "motion": "shifts CO₃ groups"}, {"frequency_cm-1": 150, "symmetry": "Au", "relative_intensity": 2, "raman_active": false, "kinetic_energy": "O 72%, Ca 19%", "motion": "turns CO₃ groups"}, {"frequency_cm-1": 170, "symmetry": "Au", "relative_intensity": 4, "raman_active": false, "kinetic_energy": "Cr 58%, O 35%"}, {"frequency_cm-1": 185, "symmetry": "Au", "relative_intensity": 2, "raman_active": false, "kinetic_energy": "O 48%, Ca 38%"}, {"frequency_cm-1": 189, "symmetry": "Ag", "relative_intensity": null, "raman_active": true, "kinetic_energy": "O 86%", "motion": "shifts CO₃ groups"}, {"frequency_cm-1": 210, "symmetry": "Ag", "relative_intensity": null, "raman_active": true, "kinetic_energy": "O 94%", "motion": "turns CO₃ groups"}, {"frequency_cm-1": 229, "symmetry": "Au", "relative_intensity": 2, "raman_active": false, "kinetic_energy": "Ca 57%, O 24%, Cr 17%"}, {"frequency_cm-1": 264, "symmetry": "Ag", "relative_intensity": null, "raman_active": true, "kinetic_energy": "O 95%", "motion": "turns CO₃ groups"}, {"frequency_cm-1": 265, "symmetry": "Au", "relative_intensity": 7, "raman_active": false, "kinetic_energy": "Ca 36%, O 36%, Cr 25%"}, {"frequency_cm-1": 290, "symmetry": "Au", "relative_intensity": 5, "raman_active": false, "kinetic_energy": "Ca 61%, O 25%"}, {"frequency_cm-1": 310, "symmetry": "Ag", "relative_intensity": null, "raman_active": true, "kinetic_energy": "O 95%", "motion": "turns CO₃ groups"}, {"frequency_cm-1": 366, "symmetry": "Au", "relative_intensity": 13, "raman_active": false, "kinetic_energy": "O 49%, Cr 39%", "motion": "stretches Cr–O"}, {"frequency_cm-1": 371, "symmetry": "Ag", "relative_intensity": null, "raman_active": true, "kinetic_energy": "O 85%"}, {"frequency_cm-1": 395, "symmetry": "Au", "relative_intensity": 9, "raman_active": false, "kinetic_energy": "O 49%, Cr 43%", "motion": "stretches Cr–O"}, {"frequency_cm-1": 704, "symmetry": "Ag", "relative_intensity": null, "raman_active": true, "kinetic_energy": "O 92%", "motion": "bends CO₃ groups"}, {"frequency_cm-1": 705, "symmetry": "Au", "relative_intensity": 0, "raman_active": false, "kinetic_energy": "O 91%", "motion": "bends CO₃ groups"}, {"frequency_cm-1": 727, "symmetry": "Ag", "relative_intensity": null, "raman_active": true, "kinetic_energy": "O 93%", "motion": "bends CO₃ groups"}, {"frequency_cm-1": 734, "symmetry": "Au", "relative_intensity": 0, "raman_active": false, "kinetic_energy": "O 91%", "motion": "bends CO₃ groups"}, {"frequency_cm-1": 845, "symmetry": "Au", "relative_intensity": 4, "raman_active": false, "kinetic_energy": "C 77%, O 23%", "motion": "bends CO₃ groups"}, {"frequency_cm-1": 851, "symmetry": "Ag", "relative_intensity": null, "raman_active": true, "kinetic_energy": "C 75%, O 25%", "motion": "bends CO₃ groups"}, {"frequency_cm-1": 1086, "symmetry": "Ag", "relative_intensity": null, "raman_active": true, "kinetic_energy": "O 99%", "motion": "stretches C–O symmetrically"}, {"frequency_cm-1": 1086, "symmetry": "Au", "relative_intensity": 3, "raman_active": false, "kinetic_energy": "O 98%", "motion": "stretches C–O symmetrically"}, {"frequency_cm-1": 1358, "symmetry": "Au", "relative_intensity": 97, "raman_active": false, "kinetic_energy": "C 74%, O 26%", "motion": "stretches C–O antisymmetrically"}, {"frequency_cm-1": 1369, "symmetry": "Ag", "relative_intensity": null, "raman_active": true, "kinetic_energy": "C 75%, O 25%", "motion": "stretches C–O antisymmetrically"}, {"frequency_cm-1": 1464, "symmetry": "Au", "relative_intensity": 100, "raman_active": false, "kinetic_energy": "C 72%, O 28%", "motion": "stretches C–O antisymmetrically"}, {"frequency_cm-1": 1507, "symmetry": "Ag", "relative_intensity": null, "raman_active": true, "kinetic_energy": "C 72%, O 28%", "motion": "stretches C–O antisymmetrically"}]}, "structure": {"cell": {"a": 4.719, "b": 4.952, "c": 5.954, "alpha": 91.68, "beta": 110.49, "gamma": 117.64}, "sites": [["Ca", "1a", 0, 0, 0], ["Cr", "1g", 0, 0.5, 0.5], ["C", "2i", 0.5014, 0.7264, 0.2636], ["O", "2i", 0.2381, 0.4813, 0.2745], ["O", "2i", 0.234, 0.2949, 0.7341], ["O", "2i", 0.4998, 0.0205, 0.757]], "relaxed_in": "r²SCAN+U (U = 1 eV on Cr)", "starting_structure": "a calculated one from the Alexandria database"}, "ground_state": {"method": "r²SCAN+U", "program": "dft", "energy_above_hull_meV_per_atom": 74, "magnetic_order": "antiferromagnetic"}, "notes_on_the_results": {"notes": ["The second strongest line, at 1358 cm⁻¹, is 97% as strong as the strongest, so a small error could make them change places.", "The Born charges, as means over directions and each element's atoms, are 2.54 for Ca, 2.25 for Cr, 2.36 for C and −1.58 for O. A line's dipole needn't follow from the mean Born charges, since their principal values run from 0.30 to 3.42 for C and from −2.71 to −0.70 for O."]}, "run_times": {"this_property": ["r²SCAN+U finite-difference Γ-point phonons with their ground state (20 atoms, 80 k-points, spin-polarised): 6.7 min on 16 vCPUs (Intel Xeon).", "r²SCAN+U single point with Berry-phase polarisation, 31 runs (20 atoms, 120 k-points, spin-polarised): 12 to 65 s each on 16 vCPUs (Intel Xeon), summing to 20 min.", "HSE06 single point (20 atoms, 24 k-points, spin-polarised): 2.9 min on 16 vCPUs (Intel Xeon).", "HSE06 DFPT permittivity and Born charges with their ground state (20 atoms, 24 k-points, further k-points of its own for the field's response, spin-polarised): 4.5 min on 32 vCPUs (Intel Xeon).", "Together these used 10 vCPU-hours."]}}